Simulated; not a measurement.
{"formula": "Cs9Tl4O3", "space_group": "I23", "property": "electric field gradients and quadrupole couplings", "method": {"name": "r²SCAN", "program": "dft", "known_error": "In our tests on 74 crystals, none a known magnet or with a U, 83 quadrupole couplings lay typically 10% from the measured ones, but small ones can be far off, and in four salts with nearly degenerate d orbitals Fe's Mössbauer splittings were mostly 1.6 to 3 times too large."}, "notes": ["The gradients are for atoms at rest. Vzz is the tensor's principal value of largest size. A coupling is the size of eQVzz/h, for the isotope's tabulated quadrupole moment Q (Stone, IAEA, INDC(NDS)-0833, 2021). A site's number counts its element's sites in the structure's order.", "Spin–orbit coupling is left out, which can move the gradients at and beside Tl. In our tests it moved some heavy elements' by next to nothing, and Bi's in Bi₂Se₃ by over half.", "We haven't compared a gradient at Tl1 and Tl2 with measurement, so the known error doesn't cover it.", "The gradients are those of the magnetic state, whose order, uneven filling of the orbitals or slight distortion can give a site a gradient or an asymmetry that the structure's symmetry forbids. Where it makes a site's atoms differ, the largest is given. An NQR line leaves out the hyperfine field of that order, which would split it.", "The remaining notes are on the crystal's structure and ground state.", "The ground state's band edges weren't searched for again with spin–orbit coupling, so its gap with that may be too wide. The ground state's two gaps alone don't show whether spin–orbit coupling has inverted the bands.", "r²SCAN can give a metal moments that are too large, or that the real one lacks, and can choose the wrong order."], "caution": "Some of these results are doubtful; see the notes after them.", "values": {"sites": {"Cs1": {"Vzz_1e21_V_per_m2": 18.0, "asymmetry": 0.15, "isotope": "133Cs", "quadrupole_coupling_size_MHz": 1.49, "highest_NQR_line_MHz": 0.318}, "Cs2": {"Vzz_1e21_V_per_m2": -12.9, "asymmetry": 0.96, "isotope": "133Cs", "quadrupole_coupling_size_MHz": 1.07, "highest_NQR_line_MHz": 0.207}, "Tl1": {"Vzz_1e21_V_per_m2": 0.21, "asymmetry": 0.0}, "Tl2": {"Vzz_1e21_V_per_m2": -48.9, "asymmetry": 0.0}, "O": {"Vzz_1e21_V_per_m2": -1.29, "asymmetry": 0.0, "Vzz_axis": "along ⟨100⟩", "isotope": "17O", "quadrupole_coupling_size_MHz": 0.8, "highest_NQR_line_MHz": 0.24}}}, "structure": {"cell": {"a": 13.523}, "sites": [["Cs", "12d", 0.365, 0, 0], ["Cs", "24f", 0.0465, 0.2849, 0.3302], ["Tl", "8c", 0.0876, 0.0876, 0.0876], ["Tl", "8c", 0.3644, 0.3644, 0.3644], ["O", "12e", 0.1683, 0.5, 0]], "relaxed_in": "r²SCAN", "starting_structure": "a measured one from the Crystallography Open Database"}, "ground_state": {"method": "r²SCAN", "program": "dft", "energy_above_hull_meV_per_atom": 12, "magnetic_order": "ferromagnetic", "kind_of_order_is_decided_in_this_method": false}, "notes_on_the_results": {"notes": ["Among the atoms of O, Vzz lies along 6 different directions.", "By Löwdin's projections, O's p orbital along the axis of Vzz holds 1.65 electrons, and the two across it 1.63 each on average. These counts move charge from anions to cations, so they compare only between sites with like neighbours, and to about 0.03 electron. In our tests an imbalance of under 0.2 electron followed the gradient poorly.", "At Cs1, Cs2, Tl1 and Tl2, a coarser mesh of k-points may change the gradient by up to a quarter, or by 0.04 × 10²¹ V/m² where it is small.", "Where the asymmetry is near 1, Vzz's sign and axis say little.", "The remaining notes are on the crystal's structure and ground state.", "The ground state's Fermi level lies about 0.5 eV below a gap of about 0.3 eV, with 4 holes between them for every 32 atoms.", "The moments vanish in a run with spin–orbit coupling, so the magnetic order that is given may exist only without it."]}, "run_times": {"this_property": ["r²SCAN single point with electric field gradients, 2 runs (32 atoms, spin-polarised): 1.7 min (5×5×5 k-mesh) and 1.8 min (4×4×4 k-mesh) on 16 vCPUs (AMD EPYC).", "r²SCAN single point (32 atoms, 5×5×5 k-mesh, spin-polarised): 2.2 min on 16 vCPUs (AMD EPYC).", "Together these used 91 vCPU-minutes."]}}